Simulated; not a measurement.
{"material": "amorphous Al₃₆Si₃₀Hf₂₇Ti₇ oxide", "family": "amorphous high-κ oxides", "design": {"base": "Al", "second": "Hf", "second_percent": 27, "third": "Ti", "third_percent": 7, "fourth": "Si", "fourth_percent": 30, "nitrogen": 0}, "nominal_atomic_percent": {"Al": 12.77, "Hf": 9.57, "O": 64.54, "Si": 10.64, "Ti": 2.48}, "method": "One cell of this glass, which learned potentials quenched from the melt and DFT then relaxed. One cell's values scatter about the glass's. Springs kept the hot anions from pairing. So fast a quench leaves more disorder than a real glass has, and the composition may really crystallise or unmix. VASP then calculated the cells in r²SCAN+rVV10 at one k-point, without spin. A cell counts as relaxed if no force is over 0.15 eV/Å. A learned potential proposes how the ions follow a strain or a field, and directions in which it slides are pinned. That can leave one cell's modulus a fifth too high. The moduli are Voigt's averages, an upper bound. Neighbours are counted within 1.32 times the cation's usual distance to its three nearest anions, and their means are over the cations. The mean bond length averages each kind of bond's median. The formation energy is from the elements' crystals and molecules, whose runs had their own cutoff and k-meshes, with no correction. The electrons' responses are plain r²SCAN's. The spectrum is of independent electrons on a finer mesh, with the empty bands raised by HSE06's shift. Tauc's line is fitted where α is 30,000 to 200,000 per cm, and no gap is given where it ends well below the cells' lowest transitions. The index is at 633 nm, from ε∞ in a finite field, with that spectrum's dispersion.", "check_against_measurements": {"summary": "Against measurements on dense films and bulk glasses of oxides and oxynitrides, this method's mean error, and its root-mean-square error in a change, were: density 1% low and 5% (45 cases); Young's modulus 18% low and 21% (29 cases); index 1% high and 3% (34 cases); dielectric constant κ 3% low and 37% (76 cases); Tauc gap 13% low and 23% (31 cases, and 1 with no value). Over amorphous materials of all sorts, they were 1% high and 2% for 50 bond lengths, and 1% high and 13% for 53 coordination numbers. No formation energy or thermal conductivity was compared.", "properties": {"density": {"bar": "met", "least_change_taken_as_resolved": "12%"}, "Young's modulus": {"bar": "missed, with an error in a change of 21% (23% among films), against a bar of 11% and 64% for predicting no change", "least_change_taken_as_resolved": "26%"}, "refractive index": {"bar": "missed, with an error in a change of 4.1% among films, against a bar of 3.5% and 19% for predicting no change", "least_change_taken_as_resolved": "7%"}, "dielectric constant κ": {"bar": "missed, with an error in a change of 37% (45% among films), against a bar of 15% and 90% for predicting no change", "least_change_taken_as_resolved": "57%"}, "Tauc gap": {"bar": "missed, with an error in a change of 23%, against a bar of 9% and 39% for predicting no change", "least_change_taken_as_resolved": "26%"}, "mean bond length": {"bar": "missed, with an error in a change of 2.7% among films, against a bar of 2% and 22% for predicting no change", "least_change_taken_as_resolved": "4%"}, "mean coordination number": {"bar": "missed, with an error in a change of 13% (15% among films), against a bar of 10% and 69% for predicting no change", "least_change_taken_as_resolved": "17%"}}}, "atoms_in_the_cell": {"Al": 14, "Hf": 10, "O": 67, "Si": 11, "Ti": 2}, "density_g_per_cm3": 4.696, "youngs_modulus_gpa": 87.511, "mean_coordination": 4.73, "mean_bond_length_angstrom": 1.851, "formation_energy_ev_per_atom": -3.238, "bulk_modulus_gpa": 76.355, "shear_modulus_gpa": 33.427, "failures": [], "structure_from_the_learned_potential": {"cubic_cell_side_angstrom": 10.891, "positions_angstrom": {"Al": [[9.194, 6.792, 9.02], [6.185, 1.375, 4.242], [7.534, 2.6, 0.177], [3.154, 4.003, 2.099], [9.331, 1.292, 3.698], [4.218, 2.867, 10.602], [0.543, 9.377, 10.269], [0.126, 5.407, 3.006], [4.432, 7.797, 3.809], [1.127, 0.47, 8.362], [5.148, 4.645, 3.896], [7.533, 7.603, 7.008], [6.08, 4.892, 0.964], [8.551, 3.884, 2.791]], "Hf": [[3.306, 10.396, 5.786], [1.359, 10.646, 2.263], [5.93, 5.053, 8.71], [0.015, 2.537, 6.429], [6.752, 10.688, 6.781], [8.76, 7.06, 1.471], [3.408, 6.734, 6.378], [7.515, 9.267, 3.65], [10.277, 3.6, 9.119], [7.583, 3.543, 5.841]], "O": [[9.85, 2.517, 2.214], [7.974, 0.943, 0.555], [7.769, 0.391, 3.781], [4.031, 3.52, 8.894], [8.765, 2.875, 4.256], [5.773, 0.117, 8.574], [0.017, 9.916, 8.482], [8.526, 3.386, 9.861], [3.043, 4.211, 0.272], [2.965, 7.909, 2.92], [7.377, 8.978, 5.669], [0.91, 7.795, 9.721], [8.588, 10.593, 7.472], [10.187, 5.545, 4.548], [3.435, 9.995, 7.674], [7.62, 5.04, 3.945], [4.471, 1.024, 10.794], [1.346, 8.994, 1.104], [7.777, 9.568, 10.194], [10.22, 10.352, 0.252], [7.296, 3.598, 1.626], [6.329, 8.617, 7.827], [3.843, 2.495, 1.564], [7.137, 1.569, 5.963], [0.579, 6.938, 2.376], [1.253, 1.56, 1.572], [9.184, 8.053, 7.73], [0.265, 3.401, 10.854], [10.101, 1.054, 5.367], [9.542, 5.2, 2.036], [4.904, 5.824, 10.43], [2.69, 1.461, 8.507], [3.468, 3.816, 3.864], [1.231, 4.114, 2.323], [8.624, 7.494, 3.628], [3.779, 8.504, 5.37], [10.752, 1.739, 8.378], [2.451, 5.774, 9.16], [4.516, 9.262, 10.165], [10.637, 5.73, 8.691], [2.663, 6.677, 0.717], [4.804, 4.915, 2.175], [7.095, 6.301, 1.041], [1.88, 10.55, 9.892], [2.368, 5.275, 5.624], [5.631, 0.978, 2.591], [10.513, 10.774, 3.436], [9.386, 3.622, 6.996], [8.024, 6.249, 6.023], [4.806, 6.159, 7.573], [5.784, 8.652, 3.207], [6.444, 3.798, 7.379], [1.763, 10.348, 4.343], [3.32, 10.768, 2.112], [7.544, 6.307, 8.58], [1.681, 7.267, 7.253], [1.396, 3.6, 7.736], [4.75, 6.229, 4.62], [1.323, 0.443, 6.471], [8.378, 9.261, 1.74], [5.964, 3.182, 4.46], [5.929, 3.501, 10.563], [10.465, 9.434, 5.884], [5.108, 0.222, 5.303], [1.168, 3.039, 4.894], [9.418, 7.358, 10.607], [3.418, 2.904, 6.336]], "Si": [[8.613, 10.346, 0.471], [1.184, 6.672, 8.658], [9.79, 9.54, 7.38], [4.375, 0.968, 1.632], [2.566, 3.752, 5.206], [2.889, 2.953, 7.896], [0.292, 10.689, 5.119], [0.371, 2.889, 1.474], [8.679, 6.148, 4.562], [1.915, 7.604, 1.777], [3.289, 5.694, 10.528]], "Ti": [[3.668, 10.664, 9.392], [6.175, 9.423, 9.415]]}}, "structure_relaxed_by_dft": {"cubic_cell_side_angstrom": 10.877, "positions_angstrom": {"Al": [[9.196, 6.81, 9.02], [6.176, 1.37, 4.24], [7.515, 2.604, 0.176], [3.154, 3.99, 2.091], [9.316, 1.287, 3.683], [4.216, 2.851, 10.577], [0.545, 9.343, 10.259], [0.118, 5.397, 3.027], [4.422, 7.782, 3.802], [1.121, 0.471, 8.367], [5.158, 4.643, 3.884], [7.513, 7.598, 7.017], [6.068, 4.9, 0.955], [8.523, 3.873, 2.796]], "Hf": [[3.296, 10.404, 5.765], [1.313, 10.634, 2.21], [5.925, 5.068, 8.714], [0.019, 2.531, 6.419], [6.732, 10.67, 6.773], [8.777, 7.053, 1.475], [3.429, 6.741, 6.371], [7.495, 9.253, 3.644], [10.241, 3.602, 9.092], [7.564, 3.533, 5.844]], "O": [[9.842, 2.518, 2.225], [7.987, 0.956, 0.579], [7.755, 0.385, 3.799], [4.037, 3.519, 8.867], [8.732, 2.861, 4.253], [5.811, 0.146, 8.593], [10.876, 9.917, 8.494], [8.486, 3.404, 9.839], [3.034, 4.171, 0.261], [2.948, 7.841, 2.926], [7.348, 8.959, 5.661], [0.928, 7.785, 9.67], [8.582, 10.598, 7.428], [10.158, 5.531, 4.564], [3.466, 9.995, 7.656], [7.583, 5.031, 3.95], [4.472, 1.019, 10.775], [1.349, 8.953, 1.087], [7.84, 9.588, 10.158], [10.26, 10.355, 0.314], [7.274, 3.596, 1.625], [6.34, 8.643, 7.842], [3.854, 2.48, 1.577], [7.122, 1.578, 5.98], [0.533, 6.938, 2.385], [1.259, 1.58, 1.553], [9.168, 8.054, 7.723], [0.228, 3.438, 10.843], [10.111, 1.059, 5.334], [9.52, 5.184, 2.058], [4.875, 5.815, 10.425], [2.683, 1.451, 8.528], [3.474, 3.816, 3.853], [1.23, 4.123, 2.32], [8.594, 7.478, 3.621], [3.767, 8.515, 5.346], [10.736, 1.744, 8.377], [2.439, 5.742, 9.126], [4.542, 9.27, 10.173], [10.617, 5.723, 8.662], [2.598, 6.613, 0.719], [4.795, 4.922, 2.166], [7.117, 6.285, 1.003], [1.88, 10.519, 9.887], [2.435, 5.214, 5.696], [5.615, 0.928, 2.597], [10.475, 10.731, 3.411], [9.361, 3.605, 6.993], [7.992, 6.249, 6.028], [4.823, 6.227, 7.598], [5.769, 8.633, 3.179], [6.367, 3.851, 7.324], [1.765, 10.385, 4.302], [3.282, 10.732, 2.069], [7.546, 6.318, 8.596], [1.678, 7.257, 7.21], [1.403, 3.574, 7.712], [4.759, 6.224, 4.624], [1.323, 0.436, 6.476], [8.373, 9.249, 1.736], [5.949, 3.165, 4.436], [5.922, 3.504, 10.542], [10.468, 9.415, 5.876], [5.106, 0.216, 5.3], [1.175, 3.031, 4.875], [9.457, 7.386, 10.605], [3.416, 2.807, 6.314]], "Si": [[8.638, 10.347, 0.488], [1.182, 6.652, 8.614], [9.779, 9.535, 7.367], [4.361, 0.944, 1.626], [2.591, 3.709, 5.202], [2.899, 2.927, 7.88], [0.296, 10.669, 5.092], [0.367, 2.905, 1.467], [8.649, 6.139, 4.572], [1.89, 7.57, 1.779], [3.258, 5.663, 10.507]], "Ti": [[3.663, 10.639, 9.381], [6.203, 9.449, 9.431]]}}, "run_times": ["melt and quench on the learned potential PET-MAD-S 1.6 (with VASP's single points, to correct its pressure), 6 runs (96 to 104 atoms): 5,590 to 8,559 s each on 4 vCPUs (AMD EPYC).", "r²SCAN+rVV10 relaxation in VASP, 6 runs (96 to 104 atoms): 291 to 3,732 s each on 16 vCPUs (AMD EPYC).", "r²SCAN response to a field in VASP, 4 runs (96 to 104 atoms): 1,230 to 1,685 s each on 16 vCPUs (AMD EPYC).", "r²SCAN+rVV10 force constants in VASP, 4 runs (96 to 104 atoms): 607 to 971 s each on 16 vCPUs (AMD EPYC).", "r²SCAN+rVV10 elastic constants in VASP, 6 runs (96 to 104 atoms): 854 to 1,587 s each on 16 vCPUs (AMD EPYC).", "HSE06 levels in VASP, 4 runs (96 to 104 atoms): 132 to 230 s each on 16 vCPUs (AMD EPYC, Intel Xeon).", "r²SCAN optical spectrum in VASP, 4 runs (96 to 104 atoms): 463 to 575 s each on 16 vCPUs (AMD EPYC, Intel Xeon).", "r²SCAN response to a field in VASP (again, by damped steps, as the Born charges had missed their sum rule) (99 atoms): 1,683 s on 16 vCPUs (AMD EPYC)."]}